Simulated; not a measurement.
{"formula": "LiSr2RuN4", "space_group": "P2_1/m", "property": "band gap", "method": {"name": "HSE06, without phonons or spin–orbit coupling", "program": "dft", "known_error": "In our one test on a magnet of a 4d or 5d metal HSE06's gap was about 2 eV wider than the measured one, and in 44 magnetic insulators of 3d metals it missed by 0.7 eV on average."}, "notes": ["Whether the gap is direct is judged in the zone of the magnetic cell, which is twice as large as the crystal's primitive cell and folds its bands.", "An atomic sphere holds only a third to three quarters of a 4d or 5d ion's spin.", "The remaining notes are on the crystal's structure and ground state.", "r²SCAN can choose the wrong magnetic order, or give one to a crystal that really has none."], "caution": "Some of these results are doubtful; see the notes after them.", "values": {"band_gap_eV": 0.91, "gap_type": "direct", "least_direct_gap_eV": 0.91, "sizes_of_the_largest_moments_within_atomic_spheres_μB": {"Ru": 0.37}}, "structure": {"cell": {"a": 6.137, "b": 5.777, "c": 6.878, "beta": 106.54}, "sites": [["Li", "2e", 0.1925, 0.25, 0.3107], ["Sr", "2e", 0.725, 0.25, 0.4316], ["Sr", "2e", 0.7637, 0.25, 0.9415], ["Ru", "2e", 0.2226, 0.25, 0.8009], ["N", "2e", 0.3813, 0.25, 0.0646], ["N", "2e", 0.3954, 0.25, 0.6247], ["N", "4f", 0.0297, 0.0055, 0.7491]], "relaxed_in": "r²SCAN", "starting_structure": "a guess, made by putting other elements into another crystal's structure, and relaxing or resizing it with learned potentials"}, "ground_state": {"method": "r²SCAN", "program": "dft", "energy_above_hull_meV_per_atom": 0, "band_gap_eV": 0.13, "magnetic_order": "antiferromagnetic"}, "notes_on_the_results": {"notes": ["HSE06 can hold up moments and open a false gap in a compound of a 4d or 5d metal that is really a metal, as many ruthenates and molybdates are.", "The remaining notes are on the crystal's structure and ground state.", "Calculated moments can open a gap as narrow as this crystal's in one that is really a metal, as r²SCAN's do in TaSe₂, though a real gap may also be wider.", "The ground state leaves out spin–orbit coupling, which is strong on Ru, and can change or remove the moments, and with them the order and any gap."]}, "run_times": {"this_property": ["HSE06 single point with band energies, 5 runs (32 atoms, 18 k-points, spin-polarised): from 74 s to 1.8 min (both of those: bands at 10 k-points) on 16 vCPUs (Intel Xeon), summing to 7.5 min.", "PBEsol+U single point, 2 runs (32 atoms, 9 k-points, spin-polarised): 11 to 15 s each on 4 vCPUs (Intel Xeon).", "PBEsol+U search for the lowest filling of the orbitals (32 atoms, 9 k-points, spin-polarised, light settings): 2.2 min on 4 vCPUs (Intel Xeon).", "Together these used 2.2 vCPU-hours."]}}